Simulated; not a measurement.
{"formula": "Al2Te5", "space_group": "I4/m", "property": "orbital make-up of the electronic states", "method": {"name": "r²SCAN+rVV10, with Löwdin's projections of the states", "program": "our DFT code", "known_error": "In our tests on 61 crystals, our DFT code and VASP agreed within 0.05 eV on a centre and 1 point on a share nine times in ten, but another choice of orbitals often changes a share by 10 to 60% of itself, and typically moves a centre by 0.1 eV, or by 0.3 for an early metal's d and 0.7 for a metal's p."}, "notes": ["Our DFT code projects the states on free atoms' orbitals, made orthogonal by Löwdin's method, and our own script averages over energy, so counts and shares are approximate.", "A shell's centre is the mean energy of the middle 80% of its filled states, over all its element's atoms, and its marks are the means around their 10% and 90% points. Its count includes its share of the bonds, so a formally empty shell has one too.", "Energies are from the valence-band top, and states are counted down to −17 eV. A shell may have gaps between its marks, so its centre is a mean and needn't be a level. Weight in a distant band can pull a mark far out, and the centre too.", "The shares of the highest filled and the lowest empty state are means over any states that are degenerate with them. Those within 0.3 eV can differ, since a flatter band nearby can outweigh that state.", "The rest of the states lies in shells that aren't named, such as most elements' outer s, or in no orbital, as between the atoms.", "These states are calculated without spin–orbit coupling, which would split Te 5p.", "The remaining notes are on the crystal's structure and ground state.", "The gap in r²SCAN+rVV10 is typically 20 to 30% too narrow, by our tests.", "With spin–orbit coupling a gap in r²SCAN+rVV10 is usually too narrow, so it needn't be nearer the real one than the gap without."], "structure": {"cell": {"a": 8.051, "c": 6.874}, "sites": [["Al", "4d", 0, 0.5, 0.25], ["Te", "2a", 0, 0, 0], ["Te", "8h", 0.1827, 0.3299, 0]], "relaxed_in": "r²SCAN+rVV10", "starting_structure": "a calculated one from the Alexandria database"}, "values": {"filled_shells": {"Al 3p": {"electrons_per_atom": 1.8, "centre_eV": null, "lower_mark_eV": null, "upper_mark_eV": -1.2}, "Te 5s": {"electrons_per_atom": 1.8, "centre_eV": -10.6, "lower_mark_eV": -12.1, "upper_mark_eV": -5.7}, "Te 5p": {"electrons_per_atom": 4.2, "centre_eV": -2.25, "lower_mark_eV": -4.8, "upper_mark_eV": -0.5}}, "shares_within_0.3_eV_of_the_valence_band_top_percent": {"Te 5p": 89, "Te 5s": 5, "Al 3p": 3, "the rest": 3}, "shares_within_0.3_eV_of_the_conduction_band_bottom_percent": {"Te 5p": 71, "Al 3p": 16, "Te 5s": 7, "the rest": 6}, "shares_of_the_highest_filled_state_percent": {"Te 5p": 90, "Te 5s": 5, "Al 3p": 2, "the rest": 2}, "shares_of_the_lowest_empty_state_percent": {"Te 5p": 68, "Al 3p": 20, "Te 5s": 8, "the rest": 4}}, "ground_state": {"method": "r²SCAN+rVV10", "program": "our DFT code", "energy_above_hull_meV_per_atom": 0, "magnetic_order": "none"}, "notes_on_the_results": {"notes": ["Part of Al 3p lies far down, among the s bands, which pull its lower mark down to −11.3 eV, and can pull its centre too, which comes out at −4.85 eV, so neither is given as a value."]}, "run_times": {"this_property": ["Our DFT code, r²SCAN+rVV10 single point with density of states (7 atoms, 5×5×5 k-mesh, 11×11×11 k-mesh for the density of states): 19 s on 16 vCPUs (AMD EPYC)."]}}